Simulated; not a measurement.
{"formula": "AcP5", "space_group": "P2_1/m", "property": "orbital make-up of the electronic states", "method": {"name": "r²SCAN, with Löwdin's projections of the states", "program": "our DFT code", "known_error": "In our tests on 61 crystals, our DFT code and VASP agreed within 0.05 eV on a centre and 1 point on a share nine times in ten, but another choice of orbitals often changes a share by 10 to 60% of itself, and typically moves a centre by 0.1 eV, or by 0.3 for an early metal's d and 0.7 for a metal's p."}, "notes": ["Our DFT code projects the states on free atoms' orbitals, made orthogonal by Löwdin's method, and our own script averages over energy, so counts and shares are approximate.", "A shell's centre is the mean energy of the middle 80% of its filled states, over all its element's atoms, and its marks are the means around their 10% and 90% points. Its count includes its share of the bonds, so a formally empty shell has one too.", "Energies are from the valence-band top, and states are counted down to −12 eV, or −17 for Ac 6d and P 3p. A shell may have gaps between its marks, so its centre is a mean and needn't be a level. Weight in a distant band can pull a mark far out, and the centre too.", "The shares of the highest filled and the lowest empty state are means over any states that are degenerate with them. Those within 0.3 eV can differ, since a flatter band nearby can outweigh that state.", "The rest of the states lies in shells that aren't named, such as most elements' outer s, or in no orbital, as between the atoms. Most metals' empty p shells aren't projected on, so their neighbours' counts and shares take in part of that weight.", "The d shell of Ac is wide enough to take in part of the neighbours' states, so its weight in the filled states can be too high.", "The f shell of Ac is empty in the free atom, so its count is mixed in from other states, and its weight in the filled states depends much on the projection.", "r²SCAN puts the empty f levels of Ac too low, so their share of the lowest empty states can be too high.", "The values leave out spin–orbit coupling."], "caution": "The crystal's structure or ground state is in some doubt; see the notes after the results.", "structure": {"cell": {"a": 5.226, "b": 9.822, "c": 5.657, "beta": 103.29}, "sites": [["Ac", "2e", 0.0259, 0.25, 0.3645], ["P", "2e", 0.3129, 0.25, 0.9253], ["P", "4f", 0.3074, 0.5367, 0.3942], ["P", "4f", 0.3868, 0.5878, 0.0475]], "relaxed_in": "r²SCAN", "starting_structure": "a calculated one from the Alexandria database"}, "values": {"filled_shells": {"Ac 6d": {"electrons_per_atom": 1.9, "centre_eV": -3.72, "lower_mark_eV": -11.1, "upper_mark_eV": -1.1}, "Ac 5f": {"electrons_per_atom": 0.4, "centre_eV": -3.24, "lower_mark_eV": -8.5, "upper_mark_eV": -0.8}, "P 3p": {"electrons_per_atom": 3.5, "centre_eV": -4.12, "lower_mark_eV": -10.2, "upper_mark_eV": -1.3}}, "shares_within_0.3_eV_of_the_valence_band_top_percent": {"P 3p": 86, "Ac 6d": 4, "Ac 5f": 4, "the rest": 6}, "shares_within_0.3_eV_of_the_conduction_band_bottom_percent": {"P 3p": 44, "Ac 6d": 28, "Ac 5f": 5, "the rest": 22}, "shares_of_the_highest_filled_state_percent": {"P 3p": 87, "Ac 5f": 6, "Ac 6d": 1, "the rest": 6}, "shares_of_the_lowest_empty_state_percent": {"P 3p": 42, "Ac 6d": 30, "Ac 5f": 4, "the rest": 24}}, "ground_state": {"method": "r²SCAN", "program": "our DFT code", "energy_above_hull_meV_per_atom": 0, "magnetic_order": "none"}, "notes_on_the_results": {"notes": ["The remaining notes are on the crystal's structure and ground state.", "In r²SCAN, a gap as narrow as this crystal's is often half the real one, or less."]}, "run_times": {"this_property": ["Our DFT code, r²SCAN single point with density of states (12 atoms, 108 k-points, 660-point k-mesh for the density of states): 46 s on 16 vCPUs (Intel Xeon)."]}}